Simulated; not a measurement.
{"formula": "KLaSi(CN2)4", "space_group": "P2_12_12", "property": "refractive index and optical absorption", "method": {"name": "r²SCAN by independent particles, moved to HSE06's gap, without excitons, local fields, phonons or spin–orbit coupling", "program": "dft", "known_error": "In our tests on 54 crystals with direct gaps over 1.2 eV, it missed the refractive index measured below the gap by 3% on average, while Abbe numbers were about a quarter too high, and absorption near the edge was often only half the measured."}, "notes": ["Local fields, which are strong in a molecule or a molecular ion, would lower the index most along its bonds, and can halve the birefringence. r²SCAN misplaces the f levels of La, so the transitions from or to them are unreliable.", "The remaining notes are on the crystal's structure and ground state.", "The gap in r²SCAN is typically 20 to 30% too narrow, by our tests."], "values": {"refractive_index_at_long_wavelengths": 1.77, "electronic_permittivity": 3.12, "refractive_index_at_589_nm": 1.8, "refractive_index_at_589_nm_by_polarisation": {"along a": 1.72, "along b": 2.04, "along c": 1.62}, "birefringence_at_long_wavelengths": 0.39, "birefringence_at_589_nm": 0.426, "abbe_number": 30, "onset_of_direct_absorption_at_1_per_μm_eV": 5.32, "onset_above_band_gap_eV": 0.09, "onset_of_direct_absorption_at_10_per_μm_eV": 5.48, "direct_absorption_at_589_nm_per_μm": 0, "efficiency_of_an_ideal_solar_cell_0.5_μm_thick_by_direct_absorption_percent": 0.0}, "structure": {"cell": {"a": 7.581, "b": 9.511, "c": 6.901}, "sites": [["K", "2a", 0, 0, 0.0812], ["La", "2b", 0, 0.5, 0.7409], ["Si", "2b", 0, 0.5, 0.2473], ["C", "4c", 0.1709, 0.2707, 0.3643], ["C", "4c", 0.2141, 0.7, 0.1258], ["N", "4c", 0.0999, 0.3873, 0.4059], ["N", "4c", 0.1365, 0.5858, 0.0873], ["N", "4c", 0.2106, 0.3073, 0.8462], ["N", "4c", 0.2364, 0.1604, 0.3291]], "relaxed_in": "r²SCAN", "starting_structure": "a calculated one from the Materials Project"}, "ground_state": {"method": "r²SCAN", "program": "dft", "energy_above_hull_meV_per_atom": 27, "magnetic_order": "none"}, "notes_on_the_results": {"notes": ["Every transition is moved up by 0.95 eV, which makes the least direct gap 5.29 eV, as in HSE06. The band gap in HSE06 is 5.23 eV, and without phonons nothing is absorbed between the two.", "The transition across r²SCAN's least direct gap, at Γ, is forbidden or nearly so: its Kane energy 2|p|²/m is under 0.01 eV. The first transition at that point whose mean Kane energy is 1 eV or more lies 0.65 eV higher.", "Some polarisation reaches 1 per μm at 5.31 eV, and at 5.48 eV all of them do, a spread of 0.17 eV. By axis, it is first reached at 5.31 eV along a, 5.34 eV along b and 5.48 eV along c.", "Up to 12 eV, the mean ε₂, smoothed, has peaks of 4.0 at 6.1 eV and 3.9 at 7.9 eV.", "The onsets share the error of HSE06's gap. In our tests on crystals other than halides to which it gave 4 to 6 eV, HSE06 missed 14 measured band gaps by 0.4 eV on average, nearly always too narrow, and 28 edges of absorption by as much, either way."]}, "run_times": {"this_property": ["HSE06 single point with band energies (30 atoms, 18 k-points, bands at 7 k-points): 52 s on 16 vCPUs (AMD EPYC).", "r²SCAN single point with independent-particle optics, 2 runs (30 atoms, 36 k-points): 66 s (1 k-point for the optics, 80 empty bands) and 13 min (125 empty bands) on 4 vCPUs (AMD EPYC).", "Together these used 72 vCPU-minutes."]}}